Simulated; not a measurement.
{"formula": "Zr4Cu2C", "space_group": "Fd-3m", "property": "optical response and colour of a metal", "method": {"name": "r²SCAN", "program": "dft", "known_error": "In our tests on 21 metals, its reflectance near 633 nm missed the measured one by 4 percentage points in the median, but by 19 to 28 in copper, TiN and AuAl₂, and in an earlier test by 38 in VN."}, "notes": ["The spectrum is that of independent particles, without local fields or spin–orbit coupling. The free electrons' damping isn't calculated, but taken as 0.1 eV. The transitions between bands are smeared by 0.1 eV, and their lifetimes, which would smooth peaks and dips, are left out.", "A reflectance is a flat surface's at normal incidence, and the colour is that of its mirror reflection in daylight. They and ε are means over polarisations. The film is free-standing and has that mean ε, and the sunlight is AM1.5G. The sphere is far smaller than the wavelength, and a value for a range is a mean over photon energy. The dip is the lowest clear local minimum from 390 to 750 nm, and its place is only rough.", "r²SCAN puts the filled d bands of Cu too high, so any transitions from them begin too low, in a true metal by some tenths of an eV.", "The lowest plasmon is taken as the first energy at which ε₁ rises through zero with an ε₂ under 2, or under 5 if that zero is sharp. The strongest peak of energy loss can lie far higher. Over 8 eV ε₁ often grazes zero, so the plasmon can be many eV wide, and another zero could have counted. Its energy hasn't been tested against measurement."], "structure": {"origin_choice": 2, "cell": {"a": 12.393}, "sites": [["Zr", "16c", 0, 0, 0], ["Zr", "48f", 0.4428, 0.125, 0.125], ["Cu", "32e", 0.2066, 0.2066, 0.2066], ["C", "16d", 0.5, 0.5, 0.5]], "relaxed_in": "r²SCAN", "starting_structure": "a calculated one from the Alexandria database"}, "values": {"unscreened_plasma_energy_of_free_electrons_eV": 2.36, "lowest_plasmon_eV": 16.84, "interband_onset_eV": null, "reflectance_percent": {"450 nm": 45, "550 nm": 43, "633 nm": 54, "650 nm": 53}, "permittivity_at_633_nm": {"ε1": -0.56, "ε2": 20}, "dip_in_reflectance": {"wavelength_nm": 530, "reflectance_percent": 41}, "interband_ε2": {"0.5 eV": 78, "0.75 eV": 49, "1 eV": 32, "1.25 eV": 26, "1.5 eV": 21, "2 eV": 18, "3 eV": 17, "5 eV": 7.8}, "plasmonic_quality_−ε1/ε2_at_633_nm": 0.03, "colour_CIELAB": {"L*": 74, "a*": 9, "b*": 2, "C*": 9}, "sunlight_absorbed_by_an_opaque_piece_percent": 46, "daylight_through_a_10_nm_film_percent": 32, "absorption_of_a_small_sphere_in_water_um2_per_um3": {"400 to 700 nm": 15, "700 to 1350 nm": 6.0}, "mean_interband_ε2_from_800_to_2500_nm": 37}, "ground_state": {"method": "r²SCAN", "program": "dft", "energy_above_hull_meV_per_atom": 29, "magnetic_order": "none"}, "notes_on_the_results": {"notes": ["The mean ε₁ first rises through zero at 1.58 eV, but with an ε₂ of 20 that is too damped to count as a plasmon. The lowest zero that is sharp, or has little loss, is the plasmon at 16.84 eV.", "Up to 8 eV, the mean ε₂ of the transitions between bands has a local peak of 17 at 2.9 eV. It is already over 1 at 0.3 eV, the lowest energy that is looked at, so no onset is given. A clear window, in which it stays under 1 just above the plasmon, is looked for only where the plasmon lies under 5 eV.", "Between 0.5 and 5 eV, a small sphere of it in water absorbs with its most prominent peak at 2.24 eV, where its cross-section for each volume is 18 μm² per μm³ and ε is 0.66 + 12i. By 5 eV that cross-section has risen further, to 61. The sphere's plasmon needs ε₁ near −3.5 and a small ε₂."]}, "run_times": {"this_property": ["r²SCAN single point with independent-particle optics (28 atoms, 5×5×5 k-mesh, 402 bands, k·p interpolation between the k-points): 4.1 min on 4 vCPUs (Intel Xeon)."]}}